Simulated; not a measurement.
{"formula": "Rb3Li2PuF9", "space_group": "P-3m1", "property": "refractive index and optical absorption", "method": {"name": "r²SCAN by independent particles, moved to HSE06's gap, without excitons, local fields, phonons or spin–orbit coupling", "program": "dft", "known_error": "We have no test on magnets, and in our tests on 54 other crystals with direct gaps over 1.2 eV, it missed the refractive index measured below the gap by 3% on average."}, "notes": ["Spin–orbit coupling, which is left out, splits a partly filled f shell, and may change the gap and this spectrum markedly.", "The onsets share the error of HSE06's gap. We have no test on such magnets, and in our tests on four magnetic dioxides of actinides HSE06 missed the measured gap by 0.3 eV on average.", "The remaining notes are on the crystal's structure and ground state.", "A partly filled 5f shell has several states in r²SCAN, and a calculation can end in one that is up to 0.1 eV per atom above the lowest, with another gap and another ranking of the magnetic orders.", "r²SCAN puts the filled 5f levels of plutonium too high and the empty ones too low, so the real gap may be much wider than r²SCAN's, as it was by 1.5 to 2 eV in our tests of three dioxides.", "r²SCAN can choose the wrong magnetic order, or give one to a crystal that really has none."], "caution": "Some of these results are doubtful; see the notes after them.", "values": {"refractive_index_at_long_wavelengths": 1.47, "electronic_permittivity": 2.16, "refractive_index_at_589_nm": 1.48, "refractive_index_at_589_nm_by_polarisation": {"across c": 1.47, "along c": 1.5}, "birefringence_at_long_wavelengths": 0.026, "birefringence_at_589_nm": 0.027, "abbe_number": 87, "onset_of_direct_absorption_at_1_per_μm_eV": 5.59, "onset_above_band_gap_eV": 1.59, "onset_of_direct_absorption_at_10_per_μm_eV": 7.67, "direct_absorption_at_589_nm_per_μm": 0, "efficiency_of_an_ideal_solar_cell_0.5_μm_thick_by_direct_absorption_percent": 0.0}, "structure": {"cell": {"a": 5.931, "c": 7.846}, "sites": [["Rb", "1a", 0, 0, 0], ["Rb", "2d", "1/3", "2/3", 0.2759], ["Li", "2d", "1/3", "2/3", 0.8914], ["Pu", "1b", 0, 0, 0.5], ["F", "3e", 0.5, 0, 0], ["F", "6i", 0.1654, 0.8346, 0.6682]], "relaxed_in": "r²SCAN", "starting_structure": "a calculated one from the Alexandria database"}, "ground_state": {"method": "r²SCAN", "program": "dft", "energy_above_hull_meV_per_atom": 69, "magnetic_order": "ferromagnetic", "kind_of_order_is_decided_in_this_method": false}, "notes_on_the_results": {"notes": ["Every transition is moved up by 2.54 eV, which makes the least direct gap 4.00 eV, as in HSE06. That is also its band gap, to within 0.02 eV.", "The transition across r²SCAN's least direct gap, at H, is forbidden or nearly so: its Kane energy 2|p|²/m is under 0.01 eV. No transition at that point up to 3.0 eV higher has a mean Kane energy of 1 eV.", "Direct absorption that is under 1 per μm, but can still matter in a thick piece, begins at the least direct gap of 4.00 eV.", "The polarisations' onsets lie close together: their spread, from where one reaches 1 per μm to where all do, is 0.08 eV.", "Up to 11 eV, the mean ε₂, smoothed by 0.1 eV, has peaks of 0.37 at 7.7 eV, 0.46 at 8.3 eV, 1.5 at 9.3 eV and 0.87 at 10.6 eV.", "The shift exceeds the gap that it corrects, so the strength of the absorption near the edge is uncertain. Where that absorption is strong, the index is uncertain too, even at long wavelengths. In a magnet one shift for all transitions is crude, and those within an ion's own shell, which colour many such crystals, are missing. With Pu, spin–orbit coupling could lower the edge by anything from almost nothing to about 1.2 eV, and no value from this spectrum is corrected for that. If p, d or f levels of Pu form a band edge, spin–orbit coupling mixes them, which can brighten a weak or forbidden transition, though not one that parity forbids. r²SCAN misplaces the f levels of Pu, so the transitions from or to them are unreliable.", "The remaining notes are on the crystal's structure and ground state.", "The ground state's moments on plutonium are the spins alone, without the orbital moments that spin–orbit coupling brings. The real moments on plutonium, and their order, may be quite different, or they may vanish.", "The magnetic order is undecided, since the lowest states are too close to rank with confidence."]}, "run_times": {"this_property": ["HSE06 single point with band energies, 2 runs (15 atoms, 36 k-points, bands at 3 k-points, spin-polarised): 2.1 to 2.4 min each on 16 vCPUs (Intel Xeon).", "PBEsol+U single point, 2 runs (15 atoms, 18 k-points, spin-polarised): 9 to 10 s each on 4 vCPUs (Intel Xeon).", "PBEsol+U search for the lowest filling of the orbitals (15 atoms, 18 k-points, spin-polarised, light settings): 51 s on 4 vCPUs (Intel Xeon).", "r²SCAN single point with independent-particle optics, 2 runs (15 atoms, 288 k-points, spin-polarised): 40 s (1 k-point for the optics, 33 empty bands) and 3.4 min (62 empty bands, k·p interpolation between the k-points) on 16 vCPUs (Intel Xeon).", "Together these used 2.4 vCPU-hours."]}}